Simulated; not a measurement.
{"formula": "Cu2O3", "space_group": "Fdd2", "property": "point defect", "of": {"defect": "V on Cu's site"}, "method": {"name": "r²SCAN supercell at one k-point, searched from several starting structures in PBEsol, relaxed in VASP, given its energies by single points in our DFT code, corrected for its size, and set against HSE06's band edges", "program": "VASP 6.6.1 for the supercells' structures, with our DFT code for their energies, our DFT code for the band edges and the permittivity, and pydefect 0.10.1 for the correction", "known_error": "Twenty-nine levels of Ti to Cu, nearly all in tetrahedral semiconductors, were 0.2 eV from measured ones on average, but both in gaps of over 3.5 eV were 0.8 too high; formation energies were 0.5 eV off for Schottky and Frenkel pairs, nearly all in halides, and a like calculation of neutral oxygen vacancies was 0.8 eV off. All those tests but the oxygen vacancies' had VASP's energies for the supercells, and not our DFT code's. The cells weren't relaxed again in our DFT code, which would usually change the energies only slightly."}, "notes": ["Charges from +2 to 0 were calculated, in a supercell of 80 atoms whose images lie 9.6 Å apart. There, at one mean-value k-point, away from Γ, VASP relaxed 16 defect structures with PBEsol, and then, with r²SCAN, the best at each charge that the defect held. A relaxation stops, often at its first step in the second functional, once it is predicted to gain under 4 meV more in the first or 8 meV in the second, and that gain is counted. One that runs out of steps may have up to 50 meV left. The size correction (after Kumagai and Oba) uses a static permittivity of 11.3 to 17.8 by axis, from our DFT code's perturbation theory with r²SCAN. That functional gives this crystal a direct gap of only 0.42 eV, so the permittivity is a rough one, from a coarse k-mesh that avoids the points of high symmetry.", "Only the nearest neighbours are listed, so longer bonds may be left out."], "caution": "Some of these results are doubtful; see the notes after them.", "values": {"host_band_gap_eV": 1.54, "stable_charges": [2, 1, 0], "further_charges_may_be_stable": true, "transition_levels": [{"charges": "+2/+1", "above_valence_band_eV": 1.24, "below_conduction_band_eV": 0.3}, {"charges": "+1/0", "above_valence_band_eV": null, "below_conduction_band_eV": null}], "formation_energy_with_fermi_level_at_valence_band_top_eV": {"+2": -1.58, "+1": -0.34, "0": null}, "formation_energy_with_fermi_level_in_mid_gap_eV": -0.03, "growth_for_these_energies": {"chemical_potentials_from_elements_at_0_K_eV": {"V": -8.82, "Cu": -1.56}, "in_equilibrium_with": ["the phases into which the crystal would decompose, in its place", "solid Cu₃O₄ (structure by analogy)", "solid Cu₂V₂O₇ from the Materials Project"]}, "unpaired_electrons": {"+2": 0, "+1": 1}}, "structure": {"cell": {"a": 9.577, "b": 11.875, "c": 3.446}, "sites": [["Cu", "16b", 0.1165, 0.2031, 0], ["O", "8a", 0, 0, 0.0763], ["O", "16b", 0.018, 0.3318, 0.1223]], "relaxed_in": "r²SCAN", "starting_structure": "a calculated one from the Alexandria database"}, "ground_state": {"method": "r²SCAN", "program": "our DFT code", "energy_above_hull_meV_per_atom": 73, "magnetic_order": "none"}, "notes_on_the_results": {"notes": ["Aligned by the mean electrostatic potential, HSE06's valence-band top lies 0.88 eV below r²SCAN's, and its conduction-band bottom 0.31 eV above r²SCAN's, whose gap is 0.36 eV with the supercell's settings. Unless it is said below, a deep level stays put while those edges move, so its depth changes by that edge's shift.", "The formation energies and levels are from single points in our DFT code with r²SCAN, at the same k-point, on the structures that VASP relaxed: the perfect cell's and the defect's at charges of +2 and +1. The elements' energies are our DFT code's too, as the chemical potentials are. The structures, the spins, the orbitals that decide which states count, the band masses and the relaxation that follows a capture are VASP's. So are r²SCAN's own gap and band edges above.", "The level (+1/0) isn't given: a further electron may well be held like the one before it, but this method can't show how deeply. It isn't known whether the defect can turn negative. At a charge of +1 the electron has a wide orbital made of the band's own states, so that electron's energy is counted from the conduction-band bottom, and moves with it from r²SCAN to HSE06.", "At a charge of +2, it has 6 O at 1.74 to 2.03 Å, where Cu had 4 O at 1.79 to 1.88 Å, and lies 0.5 Å off the site. At a charge of +1, with one unpaired electron, it has 6 O at 1.73 to 2.04 Å, where Cu had 4 O at 1.79 to 1.88 Å, and lies 0.5 Å off the site.", "By these energies the crystal can't form from O₂ at 1000 K and 1 bar (−1.10 eV for O), so, of the growths that its competing phases allow, the one that needs the least of that gas is taken, whether or not it is the best. These energies put the crystal 71 meV per atom above its competing phases of other formulas, so it is taken as level with them, which narrows the chemical potentials' range or fixes them.", "The following capture's numbers are only for information, and aren't settled, since a carrier has a wide orbital, which so small a cell confines. At a charge of +1 the defect can capture a hole from the valence-band top, which frees 1.24 eV. The atoms then move, by 0.5 amu^½ Å in mass-weighted distance, and give 0.02 eV to phonons, so the emission peaks at 1.22 eV. They relax too little within the cell for the phonons' energy to be told from noise, but by a classical estimate the band is 0.08 eV wide at half its height at 300 K. As it came, that energy is 49 meV, for a Huang–Rhys factor of 0.5, which is only for information. The two states' parabolas cross 16.2 eV up, which is the classical barrier to capture without light. Any error in HSE06's gap passes into these energies.", "Where V has a partly filled d or f shell, its levels are less sure, since r²SCAN misplaces such a shell. Not every starting structure settled in the search for a distortion that traps an electron at a charge of +2, so a lower state at a charge of +1 may have been missed.", "These numbers aren't settled, and are only for information. With the Fermi level at the valence-band top, the formation energy came out at 1.14 eV or less at a charge of 0. A bound isn't a run's energy, but that of the next charge with a weakly bound carrier added.", "With the Fermi level less than 0.79 eV above the valence-band top its energy is below zero, so it would form until it had pushed the Fermi level back. No growth is in equilibrium with so unstable a crystal. Its own atoms' chemical potentials are on average 0.07 eV higher than those that are used, and one element's may be many times that, which would shift the formation energies, but not the levels.", "The remaining notes are on the crystal's structure and ground state.", "In r²SCAN, a gap as narrow as this crystal's is often half the real one, or less."]}, "run_times": {"this_property": ["Our DFT code, r²SCAN single point (10 atoms, 160 k-points): 12 s on 4 vCPUs (Intel Xeon).", "Our DFT code, HSE06 single point with band energies (10 atoms, 192 k-points, bands at 3 k-points): 3.2 min on 16 vCPUs (Intel Xeon).", "Our DFT code, r²SCAN single point with band energies (10 atoms, 192 k-points, bands at 4 k-points): 13 s on 4 vCPUs (Intel Xeon).", "Our DFT code, r²SCAN DFPT permittivity and Born charges with their ground state (10 atoms, 81 k-points): 12 min on 4 vCPUs (Intel Xeon).", "Our DFT code, r²SCAN DFPT Γ-point phonons with their ground state (10 atoms, 81 k-points): 15 min on 16 vCPUs (AMD EPYC).", "pydefect, finite-size charge corrections, 13 runs: 1 to 3 s each on 4 vCPUs, summing to 28 s.", "Our DFT code, r²SCAN single point, 3 runs (80 atoms, 1 k-point): from 59 s (spin-polarised, charged cell) to 69 s on 4 vCPUs (Intel Xeon), summing to 3.2 min.", "Its runs, timed or not, include those on the perfect crystal, and any on an element, but not those behind its hull of competing phases."]}}